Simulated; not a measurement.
{"material": "amorphous Ge₄₃As₉Te₂₅Se₂₃", "family": "infrared chalcogenide glasses", "design": {"base": "Ge", "second": "As", "second_percent": 9, "third": "Se", "third_percent": 23, "fourth": "Te", "fourth_percent": 25}, "nominal_atomic_percent": {"As": 9.0, "Ge": 43.0, "Se": 23.0, "Te": 25.0}, "method": "One cell of this glass, which learned potentials quenched from the melt and DFT then relaxed. One cell's values scatter about the glass's. The melts were cooled under a load, which was chosen to bring six trial glasses near their measured densities. So fast a quench leaves more disorder than a real glass has, and the composition may really crystallise or unmix. VASP then calculated the cells in r²SCAN+rVV10 at one k-point, without spin. A cell counts as relaxed if no force is over 0.15 eV/Å. A learned potential proposes how the ions follow a strain or a field, and directions in which it slides are pinned. That can leave one cell's modulus a fifth too high. The moduli are Voigt's averages, an upper bound. Neighbours are counted within 0.4 Å of the sum of their covalent radii but not across four-membered rings, and their means are over the atoms. The mean bond length averages each kind of bond's median. The formation energy is from the elements' crystals and molecules, whose runs had their own cutoff and k-meshes, with no correction. The electrons' responses are plain r²SCAN's. The spectrum is of independent electrons on a finer mesh, with the empty bands raised by HSE06's shift. Tauc's line is fitted where α is 100,000 to 400,000 per cm. The index is at 1550 nm, from that spectrum alone. The index leaves out the defects' absorption, below the Tauc gap or under 0.25 eV in r²SCAN. A nearly gapless cell's index can be a fifth from the others'.", "check_against_measurements": {"summary": "Against measurements on chalcogenide films and glasses, this method's mean error, and its root-mean-square error in a change, were: density 3% low and 4% (32 cases, and 1 with no value); Young's modulus 14% low and 20% (32 cases); index 7% high and 11% (18 cases); dielectric constant κ 4% high and 24% (8 cases, and 2 with no value); Tauc gap 22% low and 29% (27 cases). Over amorphous materials of all sorts, they were 1% high and 2% for 50 bond lengths, and 1% high and 13% for 53 coordination numbers. Between like materials the Tauc gap did no better than predicting no change. There were too few cases to judge dielectric constant κ. No formation energy or thermal conductivity was compared.", "properties": {"density": {"bar": "met", "least_change_taken_as_resolved": "10%"}, "Young's modulus": {"bar": "missed, with an error in a change of 20%, against a bar of 13% and 44% for predicting no change", "least_change_taken_as_resolved": "22%"}, "refractive index": {"bar": "missed, with an error in a change of 11%, against a bar of 3.5% and 22% for predicting no change", "least_change_taken_as_resolved": "13%"}, "mean bond length": {"bar": "missed, with an error in a change of 2.7% among films, against a bar of 2% and 22% for predicting no change", "least_change_taken_as_resolved": "4%"}, "mean coordination number": {"bar": "missed, with an error in a change of 13% (15% among films), against a bar of 10% and 69% for predicting no change", "least_change_taken_as_resolved": "17%"}}, "failed": {"Tauc gap, between like materials": "an error in a change of 29%, against a bar of 9% and 24% for predicting no change"}}, "atoms_in_the_cell": {"As": 10, "Ge": 43, "Se": 23, "Te": 25}, "density_g_per_cm3": 5.065, "youngs_modulus_gpa": 28.406, "mean_coordination": 2.95, "mean_bond_length_angstrom": 2.554, "formation_energy_ev_per_atom": -0.025, "bulk_modulus_gpa": 20.238, "shear_modulus_gpa": 11.218, "failures": [], "structure_from_the_learned_potential": {"cubic_cell_side_angstrom": 14.262, "positions_angstrom": {"As": [[3.876, 7.953, 11.108], [4.302, 6.396, 0.043], [1.627, 6.911, 11.411], [5.255, 6.134, 12.073], [11.565, 4.24, 9.052], [6.527, 0.763, 9.928], [9.982, 5.072, 12.172], [12.311, 8.124, 13.298], [13.997, 11.708, 4.702], [8.434, 3.623, 1.28]], "Ge": [[14.222, 13.251, 11.08], [13.282, 4.169, 13.333], [1.897, 6.331, 13.78], [11.726, 11.407, 6.13], [13.931, 12.524, 2.433], [11.056, 7.757, 6.432], [0.478, 1.482, 11.018], [10.238, 12.911, 9.425], [10.83, 0.993, 2.715], [2.366, 11.865, 4.562], [4.032, 7.044, 8.854], [13.397, 9.376, 3.779], [4.107, 12.587, 8.561], [1.931, 6.168, 5.439], [12.23, 5.994, 12.01], [12.035, 0.096, 14.03], [7.006, 7.605, 12.952], [6.241, 4.44, 2.135], [6.079, 2.597, 3.74], [5.074, 12.837, 4.248], [10.803, 8.712, 8.853], [7.856, 8.171, 1.011], [4.716, 6.421, 2.957], [4.639, 3.422, 5.493], [5.765, 10.587, 2.534], [2.494, 1.037, 2.319], [11.503, 0.651, 6.455], [2.248, 2.945, 5.307], [0.974, 9.868, 0.113], [9.057, 7.277, 11.719], [11.801, 4.562, 6.633], [3.289, 9.323, 6.647], [6.969, 1.887, 14.026], [6.113, 9.863, 12.989], [12.771, 12.492, 9.202], [9.936, 3.353, 3.331], [3.779, 4.5, 8.773], [4.139, 1.236, 10.364], [3.325, 14.039, 12.175], [6.871, 13.097, 11.444], [10.054, 5.173, 0.362], [9.055, 4.6, 8.434], [7.016, 11.146, 6.171]], "Se": [[9.296, 12.885, 11.658], [12.563, 6.391, 9.65], [1.577, 0.946, 13.223], [9.626, 5.618, 6.094], [0.703, 7.588, 1.112], [13.451, 14.062, 7.528], [7.511, 12.016, 3.877], [1.541, 4.377, 3.604], [5.048, 0.594, 2.78], [2.38, 11.463, 7.195], [10.892, 9.477, 4.68], [12.404, 2.617, 5.412], [9.887, 14.107, 0.77], [12.18, 4.365, 1.16], [4.652, 5.808, 5.425], [10.754, 13.634, 4.553], [1.303, 4.029, 13.898], [3.551, 3.487, 10.934], [13.253, 0.621, 1.852], [12.764, 12.424, 12.866], [10.546, 9.149, 11.999], [5.982, 10.925, 10.88], [1.948, 7.833, 7.957]], "Te": [[5.655, 8.716, 7.522], [2.633, 0.577, 8.413], [13.217, 10.125, 8.11], [7.818, 10.799, 0.51], [8.231, 1.997, 4.938], [9.705, 0.98, 8.307], [7.666, 2.535, 11.464], [1.439, 4.13, 7.517], [13.123, 6.448, 5.418], [5.826, 3.274, 7.753], [5.958, 13.564, 6.698], [9.157, 11.01, 7.961], [8.279, 7.082, 9.264], [0.139, 9.078, 11.768], [2.867, 9.117, 4.113], [5.449, 13.574, 13.677], [2.146, 12.617, 1.58], [6.793, 8.152, 3.431], [3.949, 9.268, 0.13], [2.203, 11.845, 11.302], [12.605, 10.542, 1.381], [10.312, 7.494, 1.504], [1.483, 0.537, 4.809], [12.253, 1.996, 12.18], [4.701, 3.411, 0.279]]}}, "structure_relaxed_by_dft": {"cubic_cell_side_angstrom": 14.278, "positions_angstrom": {"As": [[3.742, 8.188, 11.047], [4.165, 6.706, 0.135], [1.532, 7.162, 11.41], [4.972, 6.274, 12.118], [11.566, 4.053, 9.084], [6.536, 0.519, 9.876], [10.084, 4.943, 12.163], [12.213, 7.996, 13.235], [14.054, 11.155, 4.795], [8.816, 3.23, 1.118]], "Ge": [[14.236, 13.212, 11.081], [13.413, 4.166, 13.38], [1.81, 6.452, 13.779], [11.867, 11.387, 6.069], [13.899, 12.304, 2.638], [10.889, 7.715, 6.472], [0.583, 1.413, 10.96], [10.204, 12.723, 9.551], [10.962, 0.92, 2.783], [2.818, 12.315, 4.21], [4.382, 7.128, 8.877], [12.905, 9.156, 3.737], [4.134, 12.541, 8.451], [1.883, 6.308, 5.85], [12.323, 5.884, 11.943], [12.179, 0.094, 14.136], [6.923, 7.418, 13.09], [6.847, 4.531, 1.707], [6.28, 3.173, 3.732], [5.011, 13.639, 4.114], [10.797, 8.567, 9.007], [7.305, 6.979, 1.281], [4.246, 6.961, 3.319], [4.847, 3.762, 5.607], [5.807, 10.834, 2.164], [2.337, 1.804, 2.306], [11.476, 0.531, 6.497], [2.524, 2.962, 5.41], [0.791, 9.775, 0.392], [8.955, 7.079, 11.766], [11.756, 4.531, 6.693], [3.309, 9.578, 6.409], [7.176, 1.721, 13.86], [6.267, 9.759, 13.137], [12.716, 12.379, 9.285], [10.162, 3.292, 3.334], [3.766, 4.621, 9.029], [4.178, 1.094, 10.36], [3.37, 13.928, 12.179], [6.914, 12.955, 11.512], [10.252, 5.024, 0.359], [9.014, 4.5, 8.45], [7.399, 11.859, 5.959]], "Se": [[9.337, 12.848, 11.825], [12.96, 5.988, 9.658], [1.649, 0.897, 13.192], [9.555, 5.501, 6.075], [0.381, 7.41, 1.115], [13.419, 13.809, 7.453], [7.125, 12.612, 3.515], [1.905, 4.072, 3.407], [4.971, 1.371, 2.655], [2.307, 11.592, 7.14], [10.591, 9.491, 4.745], [12.34, 2.532, 5.463], [10.043, 14.033, 0.836], [12.411, 4.377, 1.225], [4.615, 6.149, 5.688], [10.714, 13.533, 4.576], [1.461, 4.081, 13.77], [3.585, 3.3, 11.038], [13.323, 0.533, 1.976], [12.835, 12.428, 12.946], [10.407, 9.017, 11.978], [6.058, 10.759, 10.975], [2.193, 7.905, 7.833]], "Te": [[5.845, 9.625, 6.834], [2.541, 0.494, 8.487], [13.102, 9.996, 8.23], [7.915, 10.869, 0.482], [8.287, 2.039, 4.826], [9.719, 0.817, 8.384], [7.792, 2.36, 11.253], [1.484, 4.092, 7.589], [13.085, 6.462, 5.477], [5.892, 3.479, 7.947], [5.776, 13.979, 6.624], [9.082, 10.636, 8.5], [8.054, 6.896, 9.327], [14.243, 9.25, 12.025], [2.517, 8.936, 4.0], [5.446, 13.484, 13.721], [2.041, 12.583, 1.613], [6.575, 8.417, 3.392], [3.902, 9.393, 0.134], [2.172, 11.772, 11.234], [12.436, 10.5, 1.382], [9.875, 7.233, 1.641], [1.621, 0.574, 4.711], [12.368, 1.966, 12.254], [5.177, 3.593, 14.242]]}}, "run_times": ["melt and quench on a learned NEP in LAMMPS, and an anneal on PET-MAD-S 1.6, 6 runs (99 to 101 atoms): 895 to 1,108 s each on 4 vCPUs (AMD EPYC).", "r²SCAN+rVV10 relaxation in VASP, 6 runs (99 to 101 atoms): 705 to 2,129 s each on 16 vCPUs (AMD EPYC, Intel Xeon).", "r²SCAN response to a field in VASP, 2 runs (99 to 101 atoms): 2,669 to 2,919 s each on 16 vCPUs (AMD EPYC, Intel Xeon).", "r²SCAN+rVV10 force constants in VASP, 2 runs (99 to 101 atoms): 662 to 919 s each on 16 vCPUs (AMD EPYC).", "r²SCAN+rVV10 elastic constants in VASP, 6 runs (99 to 101 atoms): 764 to 1,498 s each on 16 vCPUs (AMD EPYC, Intel Xeon).", "HSE06 levels in VASP, 4 runs (99 to 101 atoms): 152 to 525 s each on 16 vCPUs (AMD EPYC, Intel Xeon).", "r²SCAN optical spectrum in VASP, 4 runs (99 to 101 atoms): 352 to 817 s each on 16 vCPUs (AMD EPYC, Intel Xeon).", "r²SCAN response to a field in VASP, with no result, 2 runs: 103 to 122 s each on 16 vCPUs (AMD EPYC)."]}